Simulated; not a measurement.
{"formula": "Sr2LaAu2", "space_group": "P4/mbm", "property": "orbital make-up of the electronic states", "method": {"name": "r²SCAN, with Löwdin's projections of the states", "program": "our DFT code", "known_error": "In our tests on 61 crystals, our DFT code and VASP agreed within 0.05 eV on a centre and 1 point on a share nine times in ten, but another choice of orbitals often changes a share by 10 to 60% of itself, and typically moves a centre by 0.1 eV, or by 0.3 for an early metal's d and 0.7 for a metal's p."}, "notes": ["Our DFT code projects the states on free atoms' orbitals, made orthogonal by Löwdin's method, and our own script averages over energy, so counts and shares are approximate.", "A shell's centre is the mean energy of the middle 80% of its filled states, over all its element's atoms, and its marks are the means around their 10% and 90% points. Its count includes its share of the bonds, so a formally empty shell has one too.", "Energies are from the Fermi level, and states are counted down to −12 eV, or −17 for La 5d. A shell may have gaps between its marks, so its centre is a mean and needn't be a level. Weight in a distant band can pull a mark far out, and the centre too.", "Densities of states are of both spins, and are converged to about 5%, except beside narrow peaks and in dips. Those at the Fermi level are averaged over about 0.1 eV, so beside a steep edge they take in its tail.", "The rest of the states lies in shells that aren't named, such as most elements' outer s, or in no orbital, as between the atoms. Most metals' empty p shells aren't projected on, so their neighbours' counts and shares take in part of that weight.", "The empty d shell of Sr is projected on for the shares, and not for the counts.", "The d shells of Sr and La are wide enough to take in part of the neighbours' states, so their weight in the filled states and at the Fermi level can be too high.", "The f shell of La is empty in the free atom, so its count is mixed in from other states, and its weight in the filled states and at the Fermi level depends much on the projection.", "These states are calculated without spin–orbit coupling, which would split Au 5d."], "structure": {"cell": {"a": 8.182, "c": 4.671}, "sites": [["Sr", "4g", 0.1627, 0.6627, 0], ["La", "2b", 0, 0, 0.5], ["Au", "4h", 0.3658, 0.8658, 0.5]], "relaxed_in": "r²SCAN", "starting_structure": "a calculated one from the Alexandria database"}, "values": {"filled_shells": {"La 5d": {"electrons_per_atom": 2.6, "centre_eV": -1.52, "lower_mark_eV": -4.9, "upper_mark_eV": -0.1}, "La 4f": {"electrons_per_atom": 0.1, "centre_eV": -2.22, "lower_mark_eV": -4.9, "upper_mark_eV": -0.1}, "Au 5d": {"electrons_per_atom": 9.7, "centre_eV": -4.78, "lower_mark_eV": -5.2, "upper_mark_eV": -4.3}}, "states_at_the_fermi_level_per_eV_per_atom": 0.89, "mean_states_per_eV_per_atom_in_ranges_from_the_fermi_level": {"−1.5 to 0 eV": 0.57, "−0.3 to 0 eV": 0.69, "0 to 0.3 eV": 0.86, "0 to 1.5 eV": 1.28}, "shares_at_the_fermi_level_percent": {"La 5d": 40, "Sr 4d": 27, "La 4f": 4, "Au 5d": 2, "the rest": 27}, "states_at_the_fermi_level_per_eV_per_atom_of_its_element": {"Sr 4d": 0.6, "La 5d": 1.77, "La 4f": 0.18, "Au 5d": 0.042}}, "ground_state": {"method": "r²SCAN", "program": "our DFT code", "energy_above_hull_meV_per_atom": 69, "magnetic_order": "none"}, "notes_on_the_results": {"notes": ["Within 1.5 eV of the Fermi level the density of states, per eV and atom and averaged over about 0.1 eV, is highest (3.92) at the upper end of that range. Within 1.5 eV of the Fermi level it is lowest (0.24) at −0.95 eV."]}, "run_times": {"this_property": ["Our DFT code, r²SCAN single point with density of states, 2 runs (10 atoms, 200 k-points, 896-point k-mesh for the density of states): 33 to 40 s each on 16 vCPUs (Intel Xeon).", "Of these, the runs added for the analysis of the shells (methods run: r²SCAN) used 11 vCPU-minutes.", "Of these, the runs added for the analysis of the Fermi level (methods run: r²SCAN) used 8.8 vCPU-minutes.", "A calculation may also rest on runs that weren't added for it."]}}